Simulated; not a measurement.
{"formula": "RbAgSO4", "space_group": "P31c", "property": "orbital make-up of the electronic states", "method": {"name": "r²SCAN, with Löwdin's projections of the states", "program": "our DFT code", "known_error": "In our tests on 61 crystals, our DFT code and VASP agreed within 0.05 eV on a centre and 1 point on a share nine times in ten, but another choice of orbitals often changes a share by 10 to 60% of itself, and typically moves a centre by 0.1 eV, or by 0.3 for an early metal's d and 0.7 for a metal's p."}, "notes": ["Our DFT code projects the states on free atoms' orbitals, made orthogonal by Löwdin's method, and our own script averages over energy, so counts and shares are approximate.", "A shell's centre is the mean energy of the middle 80% of its filled states, over all its element's atoms, and its marks are the means around their 10% and 90% points. Its count includes its share of the bonds, so a formally empty shell has one too.", "What a shell has below the lowest energy that is counted, as in the 2s bands of N, O and F, is left out, so its count can be short.", "Energies are from the valence-band top, and states are counted down to −12 eV, or −17 for Rb 4p. A shell may have gaps between its marks, so its centre is a mean and needn't be a level. Weight in a distant band can pull a mark far out, and the centre too.", "The shares of the highest filled and the lowest empty state are means over any states that are degenerate with them. Those within 0.3 eV can differ, since a flatter band nearby can outweigh that state.", "These states are calculated without spin–orbit coupling, which would split Rb 4p.", "The remaining notes are on the crystal's structure and ground state.", "r²SCAN puts Cu's and Ag's filled d levels too high, so such a compound's gap is typically 0.8 to 1.5 eV too narrow, and can close."], "caution": "Some of these results are doubtful; see the notes after them.", "structure": {"cell": {"a": 5.504, "c": 9.196}, "sites": [["Rb", "2a", 0, 0, 0], ["Ag", "2b", "1/3", "2/3", 0.2265], ["S", "2b", "1/3", "2/3", 0.7988], ["O", "2b", "1/3", "2/3", 0.9593], ["O", "6c", 0.1095, 0.3896, 0.744]], "relaxed_in": "r²SCAN", "starting_structure": "a calculated one, made by putting other elements into a structure from the Materials Project or the Crystallography Open Database and relaxing it with the learned potential PET-OMat"}, "values": {"filled_shells": {"Rb 4p": {"electrons_per_atom": 6.0, "centre_eV": -9.08, "lower_mark_eV": -9.4, "upper_mark_eV": -8.6}, "Ag 4d": {"electrons_per_atom": 9.9, "centre_eV": -1.2, "lower_mark_eV": -2.9, "upper_mark_eV": -0.3}, "S 3p": {"electrons_per_atom": 1.2, "centre_eV": -6.65, "lower_mark_eV": -6.9, "upper_mark_eV": -4.4}, "O 2p": {"electrons_per_atom": 4.9, "centre_eV": -3.42, "lower_mark_eV": -7.2, "upper_mark_eV": -0.6}}, "shares_within_0.3_eV_of_the_valence_band_top_percent": {"Ag 4d": 52, "O 2p": 46, "the rest": 2}, "shares_within_0.3_eV_of_the_conduction_band_bottom_percent": {"O 2p": 5, "Ag 4d": 1, "the rest": 94}, "shares_of_the_highest_filled_state_percent": {"Ag 4d": 52, "O 2p": 46, "the rest": 2}, "shares_of_the_lowest_empty_state_percent": {"O 2p": 4, "Ag 4d": 1, "the rest": 95}}, "ground_state": {"method": "r²SCAN", "program": "our DFT code", "energy_above_hull_meV_per_atom": 16, "magnetic_order": "none"}, "notes_on_the_results": {"notes": ["The highest energy at which Rb 4p holds most of the states is −8.50 eV, and the next band begins 1.55 eV above that.", "The rest of the states lies in shells that aren't named, such as most elements' outer s, or in no orbital, as between the atoms. At the conduction-band bottom it is so large that the named shells are a poor description. Most metals' empty p shells aren't projected on, so their neighbours' counts and shares take in part of that weight."]}, "run_times": {"this_property": ["Our DFT code, r²SCAN single point with density of states (14 atoms, 108 k-points, 864-point k-mesh for the density of states): 36 s on 16 vCPUs (Intel Xeon)."]}}